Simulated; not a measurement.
{"formula": "VMo2", "space_group": "Cmcm", "property": "relaxed structure and formation energy", "method": {"name": "r²SCAN", "program": "dft", "known_error": "On alloys and other crystals with few anions or none in our tests, it missed measured formation enthalpies by 0.05 eV per atom and volumes by 1.5% on average. Its competing phases and elements may have used any of our builds. Put on one zero, their energies agreed within 0.13 meV per atom in nine of ten, but about one magnetic run in fifty ended in another state."}, "notes": ["A learned potential took the relaxation's first steps, and DFT finished it. No distortion of lower symmetry was looked for, except any that an order of spins or orbitals brings, so the crystal may be unstable against one.", "The hull is built from a list of measured and predicted phases of these elements, in the same method. Most of those were relaxed by a learned potential and then loosely by DFT, which in a few left the potential's cell as it was.", "In our tests the cohesive energies of 22 transition metals missed by 0.4 eV per atom on average, and a compound carries its elements' errors in proportion.", "The states at the Fermi level are averaged over about 0.1 eV.", "A label such as Mo1 counts that element's sites, in the structure's order.", "The formation energy is relative to bcc V and bcc Mo."], "values": {"formation_energy_eV_per_atom": -0.118, "energy_above_hull_meV_per_atom": 13, "cohesive_energy_eV_per_atom": 5.43, "band_gap_eV": 0.0, "states_at_fermi_level_per_eV_per_atom": 0.47, "unenhanced_sommerfeld_coefficient_mJ_per_K2_per_mol_of_atoms": 1.1, "density_g_per_cm3": 9.09, "volume_Å3_per_atom": 14.79, "magnetic_order": "none", "dimensions_of_bonding": 3, "is_polar": false, "nearest_neighbours_Å": {"Mo–Mo": 2.66, "V–Mo": 2.67}, "neighbours": {"V": "12 Mo (6 at 2.67 to 2.68 and 6 at 3.07 to 3.10 Å) and 2 V at 2.68 Å", "Mo1": "7 Mo (6 at 2.66 to 2.69 and 1 at 3.10 Å) and 7 V (2 at 2.67, 4 at 3.09 and 1 at 3.10 Å)", "Mo2": "9 Mo (4 at 2.66 to 2.69 and 5 at 3.09 to 3.10 Å) and 5 V (4 at 2.68 and 1 at 3.07 Å)"}, "lowest_mixture_of_other_formulas": [{"formula": "V2Mo5", "space_group": "C2/m", "share_of_atoms": 0.583, "formation_energy_eV_per_atom": -0.115, "structure_is_from": "Alexandria"}, {"formula": "V2Mo3", "space_group": "R-3m", "share_of_atoms": 0.417, "formation_energy_eV_per_atom": -0.137, "structure_is_from": "Alexandria"}], "energy_above_that_mixture_meV_per_atom": 6}, "structure": {"cell": {"a": 4.358, "b": 9.273, "c": 4.392}, "sites": [["V", "4c", 0, 0.0826, 0.25], ["Mo", "4c", 0, 0.4168, 0.25], ["Mo", "4c", 0, 0.7515, 0.25]], "relaxed_in": "r²SCAN", "before_relaxation": {"source": "a calculated one from the Alexandria database", "space_group": "Cmcm", "cell": {"a": 4.383, "b": 9.319, "c": 4.417}, "sites": [["V", "4c", 0, 0.0825, 0.25], ["Mo", "4c", 0, 0.4168, 0.25], ["Mo", "4c", 0, 0.7515, 0.25]]}}, "notes_on_the_results": {"notes": ["The crystal lies 13 meV per atom above another structure of this formula, one from Alexandria in space group I4/mmm. That structure has a formation energy of −0.131 eV per atom and 14.8 Å³ per atom, and is listed with 3 atoms in its primitive cell. On its own mesh of k-points, that structure's gap is zero in r²SCAN.", "No lower state came from starting with parallel or opposed spins."]}, "run_times": {"relaxation_and_ground_state": ["The learned potential PET-OMat, first guess at the structure, which DFT may not use (6 atoms): 7 s on 4 vCPUs (AMD EPYC).", "r²SCAN single point, 10 runs: from 10 s (6 atoms, 360 k-points, light settings) to 33 s (12 atoms, 180 k-points, spin-polarised, light settings) on 4 vCPUs (AMD EPYC), summing to 2.8 min.", "r²SCAN single point, 2 runs (12 atoms, 192 k-points, spin-polarised, light settings): 11 to 13 s each on 16 vCPUs (AMD EPYC).", "r²SCAN relaxation (6 atoms, 400 k-points, 6 steps): 14 s on 4 vCPUs (AMD EPYC).", "r²SCAN relaxation (6 atoms, 972 k-points, 5 steps): 8 s on 16 vCPUs (AMD EPYC).", "r²SCAN single point with band energies (6 atoms, 640 k-points, bands at 375 k-points): 7 s on 16 vCPUs (AMD EPYC).", "Together these used 23 vCPU-minutes."]}}